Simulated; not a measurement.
{"formula": "Li2Cu2TeO6", "space_group": "C2/m", "property": "surface energy and band edges", "of": {"face": "(1 0 -1)", "termination": "O, with 2 O at 0.15 Å beneath it as cut"}, "method": {"name": "r²SCAN on a slab, with HSE06 for the band edges that are marked so", "program": "dft", "known_error": "Magnets with a gap are untested, and on ten faces of other crystals ionisation energies were on average 0.8 eV too low in r²SCAN and 0.4 eV off in HSE06, and up to 1.7 and 1.1 too low."}, "notes": ["The slab was started in the crystal's magnetic order, and no other was tried at the face.", "The band edges are the crystal's own, and leave out the face's states in the gap.", "The moments are sizes, for each element's outermost atoms, however deep those lie. Each is within a sphere whose radius is about 0.4 of its atom's shortest bond, so a change in that bond at the face changes the value by that alone.", "The cut breaks 7.9 Li–O (2.12 Å) and 4.0 Te–O (1.97 Å) bonds per nm², besides 7.9 Cu–O (2.59 to 2.60 Å) contacts, for the two new faces together.", "The slab's atoms weren't shaken in DFT, so any distortion that orders the orbitals at the face may have been missed. In our tests with a U on six faces whose ions have a choice of orbitals, shaking lowered two surface energies, by 12 and 23%.", "The slab is bare and stoichiometric. A learned potential (PET-OMat) chose its cut and starting positions, from which r²SCAN relaxed it, with its middle held. A reconstruction may have been missed.", "The values leave out spin–orbit coupling.", "The remaining notes are on the crystal's structure and ground state.", "r²SCAN can choose the wrong magnetic order, or give one to a crystal that really has none."], "caution": "The crystal's structure or ground state is in some doubt; see the notes after the results.", "structure": {"cell": {"a": 5.685, "b": 8.59, "c": 5.356, "beta": 115.76}, "sites": [["Li", "4g", 0, 0.1999, 0], ["Cu", "4h", 0, 0.3366, 0.5], ["Te", "2c", 0, 0, 0.5], ["O", "4i", 0.2374, 0, 0.3202], ["O", "8j", 0.1936, 0.1662, 0.7444]], "relaxed_in": "r²SCAN", "starting_structure": "a calculated one from the Materials Project", "slab": {"atoms": 176, "thickness_A": 18.7, "surface_cell": {"a": 10.41, "b": 10.41, "gamma": 111.2}}}, "values": {"surface_energy_J_per_m2": 0.84, "ionisation_energy_eV": 6.08, "electron_affinity_eV": 4.47, "ionisation_energy_hse06_eV": 7.2, "electron_affinity_hse06_eV": 3.28, "gap_at_face_eV": 1.1, "filled_surface_states_above_valence_top_eV": 0.5, "tensile_surface_stress_averaged_over_directions_N_per_m": 1.3, "outer_atoms_move_out_from_slab_middle_A": {"O": -0.14}, "moment_within_spheres_of_topmost_atoms_μB": {"Cu": 0.61}, "their_moment_within_spheres_in_the_crystal_μB": {"Cu": 0.65}}, "ground_state": {"method": "r²SCAN", "program": "dft", "energy_above_hull_meV_per_atom": 16, "magnetic_order": "antiferromagnetic"}, "notes_on_the_results": {"notes": ["The remaining notes are on the crystal's structure and ground state.", "Without a U, the gap in r²SCAN of a compound with moments on an open d shell can be several times too narrow."]}, "run_times": {"this_property": ["The learned potential PET-OMat, first guess at the structure, which DFT may not use (22 atoms): 14 s on 4 vCPUs (AMD EPYC).", "The learned potential PET-OMat, screening and relaxations of candidate slabs, 5 runs: from 9 s (at most 96 atoms) to 7.2 min (at most 96 atoms, 10 faces) on 16 vCPUs (AMD EPYC), summing to 18 min.", "r²SCAN relaxation in a fixed cell, 8 runs (spin-polarised, cell with vacuum): from 45 s (44 atoms, 12 k-points, 7 steps) to 2.9 min (176 atoms, 4 k-points, 5 steps) on 16 vCPUs (AMD EPYC), summing to 12 min.", "r²SCAN single point, 15 runs (spin-polarised): from 10 s (22 atoms, 44 k-points) to 2.1 min (176 atoms, 4 k-points, cell with vacuum) on 16 vCPUs (AMD EPYC), summing to 12 min.", "r²SCAN single point with band energies, 5 runs (spin-polarised): from 9 s (22 atoms, 32 k-points, bands at 1 k-point) to 6.0 min (176 atoms, 4 k-points, bands at 14 k-points, cell with vacuum) on 16 vCPUs (AMD EPYC), summing to 15 min.", "HSE06 single point with band energies (22 atoms, 32 k-points, bands at 5 k-points, spin-polarised): 75 s on 16 vCPUs (AMD EPYC).", "HSE06 single point, 4 runs (spin-polarised, cell with vacuum): from 2.6 min (44 atoms, 9 k-points) to 10 min (110 atoms, 4 k-points) on 16 vCPUs (AMD EPYC), summing to 21 min.", "Together these used 21 vCPU-hours.", "These runs were for 4 cuts of its faces together."]}}